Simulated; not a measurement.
{"formula": "Ca2Ta2O6F", "space_group": "Fd-3m", "property": "Bader charges", "method": {"name": "r²SCAN, with Bader's analysis of the density", "program": "our DFT code", "known_error": "In our tests on over 100 crystals, our DFT code's and VASP's mean charges of an element differed by 0.01 e in the median, and by about 0.3 e at most, in perchlorates, where our DFT code's match a calculation with all the electrons."}, "notes": ["A Bader charge is not an oxidation state: in a salt it's usually smaller, and in an alloy it also counts how the atoms share the space.", "Our own script averages the atoms' charges, and gives any maximum of the density on a bond between two like atoms of a non-metal or metalloid to those atoms.", "Electrons between the atoms, as in an electride, count as an atom's unless the density has a maximum there.", "The values leave out spin–orbit coupling.", "The remaining notes are on the crystal's structure and ground state.", "Without a U, r²SCAN can turn an insulating oxide or halide with moments into a metal.", "r²SCAN can give a metal moments that are too large, or that the real one lacks, and can choose the wrong order."], "caution": "The crystal's structure or ground state is in some doubt; see the notes after the results.", "structure": {"origin_choice": 2, "cell": {"a": 10.333}, "sites": [["Ca", "16c", 0, 0, 0], ["Ta", "16d", 0.5, 0.5, 0.5], ["O", "48f", 0.4166, 0.125, 0.125], ["F", "8a", 0.125, 0.125, 0.125]], "relaxed_in": "r²SCAN", "starting_structure": "a measured one from the Crystallography Open Database"}, "values": {"mean_charges_e": {"Ca": 1.64, "Ta": 2.87, "O": -1.36, "F": -0.84}, "mean_basin_volumes_Å3": {"Ca": 11.5, "Ta": 9.9, "O": 13.6, "F": 13.6}}, "ground_state": {"method": "r²SCAN", "program": "our DFT code", "energy_above_hull_meV_per_atom": 77, "magnetic_order": "ferromagnetic"}, "notes_on_the_results": {"notes": ["The remaining notes are on the crystal's structure and ground state.", "The Ta ions lie on a symmetry axis and, by a rough count from the net moment, may have their d level partly filled, and no run started from a Jahn–Teller distortion that alternates from ion to ion. So r²SCAN could have missed a gap that needs such a distortion, or an order of the orbitals or charges."]}, "run_times": {"this_property": ["Our DFT code, r²SCAN single point with Bader charges (22 atoms, 7×7×7 k-mesh, spin-polarised): 12 s on 16 vCPUs (AMD EPYC)."]}}